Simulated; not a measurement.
{"formula": "Pb2CdUS6", "space_group": "R3", "property": "Bader charges", "method": {"name": "r²SCAN+rVV10, with Bader's analysis of the density", "program": "our DFT code", "known_error": "In our tests on over 100 crystals, our DFT code's and VASP's mean charges of an element differed by 0.01 e in the median, and by about 0.3 e at most, in perchlorates, where our DFT code's match a calculation with all the electrons."}, "notes": ["A Bader charge is not an oxidation state: in a salt it's usually smaller, and in an alloy it also counts how the atoms share the space.", "Our own script averages the atoms' charges, and gives any maximum of the density on a bond between two like atoms of a non-metal or metalloid to those atoms.", "The values leave out spin–orbit coupling.", "The remaining notes are on the crystal's structure and ground state.", "The ground state's two gaps alone don't show whether spin–orbit coupling has inverted the bands.", "Without spin–orbit coupling, the gap in r²SCAN+rVV10 of a compound of Pb, Bi or Po can be far wider than the real one, as it is in PbTe and Bi₂Te₃.", "With spin–orbit coupling a gap in r²SCAN+rVV10 is usually too narrow, unless the bands are inverted, so it needn't be nearer the real one than the gap without."], "values": {"mean_charges_e": {"Pb": 1.14, "Cd": 1.04, "U": 2.17, "S": -0.92}, "mean_basin_volumes_Å3": {"Pb": 25.3, "Cd": 16.8, "U": 17.4, "S": 28.1}}, "structure": {"cell": {"a": 7.066, "c": 17.575}, "sites": [["Pb", "3a", 0, 0, 0], ["Pb", "3a", 0, 0, 0.492], ["Cd", "3a", 0, 0, 0.2137], ["U", "3a", 0, 0, 0.705], ["S", "9b", 0.0007, 0.4043, 0.4483], ["S", "9b", 0.072, 0.7126, 0.2818]], "relaxed_in": "r²SCAN+rVV10", "starting_structure": "a calculated one from the Alexandria database"}, "ground_state": {"method": "r²SCAN+rVV10", "program": "our DFT code", "energy_above_hull_meV_per_atom": 87, "magnetic_order": "none"}, "run_times": {"this_property": ["Our DFT code, r²SCAN+rVV10 single point with Bader charges (10 atoms, 162 k-points): 57 s on 4 vCPUs (Intel Xeon)."]}}